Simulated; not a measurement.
{"material": "amorphous Ge₄₆Si₁₇Se₃₇", "family": "infrared chalcogenide glasses", "design": {"base": "Ge", "second": "Si", "second_percent": 17, "third": "Se", "third_percent": 37, "fourth": null, "fourth_percent": 0}, "nominal_atomic_percent": {"Ge": 46.0, "Se": 37.0, "Si": 17.0}, "method": "One cell of this glass, which learned potentials quenched from the melt and DFT then relaxed. One cell's values scatter about the glass's. The melts were cooled under a load, which was chosen to bring six trial glasses near their measured densities. So fast a quench leaves more disorder than a real glass has, and the composition may really crystallise or unmix. VASP then calculated the cells in r²SCAN+rVV10 at one k-point, without spin. A cell counts as relaxed if no force is over 0.15 eV/Å. A learned potential proposes how the ions follow a strain or a field, and directions in which it slides are pinned. That can leave one cell's modulus a fifth too high. The moduli are Voigt's averages, an upper bound. Neighbours are counted within 0.4 Å of the sum of their covalent radii but not across four-membered rings, and their means are over the atoms. The mean bond length averages each kind of bond's median. The formation energy is from the elements' crystals and molecules, whose runs had their own cutoff and k-meshes, with no correction. The electrons' responses are plain r²SCAN's. The spectrum is of independent electrons on a finer mesh, with the empty bands raised by HSE06's shift. Tauc's line is fitted where α is 100,000 to 400,000 per cm. The index is at 1550 nm, from that spectrum alone. The index leaves out the defects' absorption, below the Tauc gap or under 0.25 eV in r²SCAN. A nearly gapless cell's index can be a fifth from the others'.", "check_against_measurements": {"summary": "Against measurements on chalcogenide films and glasses, this method's mean error, and its root-mean-square error in a change, were: density 3% low and 4% (32 cases, and 1 with no value); Young's modulus 14% low and 20% (32 cases); index 7% high and 11% (18 cases); dielectric constant κ 4% high and 24% (8 cases, and 2 with no value); Tauc gap 22% low and 29% (27 cases). Over amorphous materials of all sorts, they were 1% high and 2% for 50 bond lengths, and 1% high and 13% for 53 coordination numbers. Between like materials the Tauc gap did no better than predicting no change. There were too few cases to judge dielectric constant κ. No formation energy or thermal conductivity was compared.", "properties": {"density": {"bar": "met", "least_change_taken_as_resolved": "10%"}, "Young's modulus": {"bar": "missed, with an error in a change of 20%, against a bar of 13% and 44% for predicting no change", "least_change_taken_as_resolved": "22%"}, "refractive index": {"bar": "missed, with an error in a change of 11%, against a bar of 3.5% and 22% for predicting no change", "least_change_taken_as_resolved": "13%"}, "mean bond length": {"bar": "missed, with an error in a change of 2.7% among films, against a bar of 2% and 22% for predicting no change", "least_change_taken_as_resolved": "4%"}, "mean coordination number": {"bar": "missed, with an error in a change of 13% (15% among films), against a bar of 10% and 69% for predicting no change", "least_change_taken_as_resolved": "17%"}}, "failed": {"Tauc gap, between like materials": "an error in a change of 29%, against a bar of 9% and 24% for predicting no change"}}, "atoms_in_the_cell": {"Ge": 46, "Se": 37, "Si": 17}, "density_g_per_cm3": 4.409, "youngs_modulus_gpa": 47.44, "mean_coordination": 3.24, "mean_bond_length_angstrom": 2.419, "formation_energy_ev_per_atom": -0.077, "refractive_index": 3.72, "tauc_gap_ev": 0.847, "bulk_modulus_gpa": 30.748, "shear_modulus_gpa": 19.085, "hse06_gap_between_levels_at_gamma_ev": 0.646, "failures": ["It gave no response to a field. Its ε∞ was very uneven or far too large, as a level in the gap can make it, and is left out."], "structure_from_the_learned_potential": {"cubic_cell_side_angstrom": 13.744, "positions_angstrom": {"Ge": [[1.109, 12.018, 13.682], [13.668, 9.716, 6.494], [13.068, 7.465, 10.005], [4.82, 4.981, 10.402], [4.867, 11.163, 12.312], [1.651, 6.924, 10.366], [11.272, 12.379, 13.461], [5.405, 9.376, 10.489], [6.652, 6.642, 7.164], [4.7, 2.32, 0.96], [0.24, 13.248, 8.795], [0.954, 5.618, 5.577], [11.044, 10.835, 9.814], [8.032, 5.324, 5.44], [1.212, 11.13, 9.6], [13.598, 2.028, 12.133], [13.231, 0.133, 13.717], [4.925, 4.63, 6.733], [6.728, 5.19, 3.311], [0.689, 0.619, 6.605], [7.868, 9.298, 10.798], [12.073, 10.834, 4.922], [2.12, 3.303, 9.224], [5.012, 13.687, 13.682], [10.946, 7.521, 7.225], [12.628, 13.226, 5.233], [4.709, 1.688, 3.331], [2.465, 11.691, 11.648], [5.112, 7.175, 9.259], [6.84, 5.177, 11.74], [8.502, 6.887, 10.893], [6.229, 8.839, 5.668], [5.771, 3.363, 4.76], [1.196, 1.231, 10.226], [7.034, 1.713, 6.093], [13.05, 9.666, 8.935], [9.016, 3.197, 6.286], [0.387, 4.404, 7.708], [3.211, 6.359, 6.281], [1.163, 3.989, 12.965], [13.431, 0.842, 2.341], [10.935, 10.186, 12.186], [11.597, 3.162, 5.177], [2.919, 7.701, 8.374], [0.117, 8.002, 13.584], [11.62, 13.162, 9.412]], "Se": [[4.322, 7.642, 4.625], [6.228, 5.864, 0.201], [8.798, 6.465, 8.501], [2.662, 5.745, 1.764], [12.725, 2.46, 7.255], [4.909, 9.729, 0.554], [9.9, 10.073, 5.6], [9.416, 13.644, 12.683], [1.943, 9.473, 2.739], [8.969, 3.342, 8.691], [0.498, 12.667, 3.468], [7.415, 8.477, 3.424], [13.301, 7.581, 5.404], [7.568, 13.378, 5.033], [4.714, 11.418, 4.084], [7.734, 3.055, 12.338], [3.956, 0.125, 7.15], [2.069, 10.681, 6.112], [11.504, 2.873, 11.376], [10.328, 6.332, 12.4], [3.123, 0.283, 11.241], [8.68, 10.018, 12.897], [10.915, 8.42, 2.187], [12.552, 5.194, 2.099], [10.175, 6.422, 5.015], [5.013, 10.85, 8.57], [8.178, 3.398, 2.296], [11.367, 1.116, 3.773], [12.165, 5.608, 8.746], [2.617, 1.811, 4.493], [10.586, 12.057, 1.978], [2.948, 12.885, 1.351], [6.867, 13.113, 1.446], [8.913, 10.331, 8.931], [2.033, 8.455, 12.177], [10.155, 13.675, 7.563], [6.893, 0.192, 9.634]], "Si": [[5.6, 1.265, 8.043], [2.875, 10.119, 8.193], [11.929, 7.937, 12.104], [4.519, 3.31, 8.663], [5.909, 13.329, 3.485], [6.74, 3.647, 0.573], [2.463, 4.8, 11.077], [0.301, 10.038, 1.222], [2.581, 3.506, 1.074], [3.715, 10.817, 2.118], [0.599, 5.801, 0.756], [1.256, 2.639, 2.867], [13.573, 4.21, 3.902], [10.457, 0.891, 10.931], [12.068, 10.391, 2.532], [9.55, 8.469, 4.01], [8.933, 1.114, 9.157]]}}, "structure_relaxed_by_dft": {"cubic_cell_side_angstrom": 13.642, "positions_angstrom": {"Ge": [[1.103, 11.92, 13.591], [13.613, 9.593, 6.444], [12.955, 7.404, 9.954], [4.764, 4.913, 10.306], [4.785, 11.073, 12.2], [1.636, 6.871, 10.303], [11.17, 12.286, 13.357], [5.347, 9.278, 10.478], [6.559, 6.571, 7.026], [4.727, 2.288, 0.892], [0.277, 13.13, 8.673], [0.934, 5.574, 5.519], [10.933, 10.772, 9.731], [7.972, 5.297, 5.359], [1.19, 11.014, 9.549], [13.484, 2.015, 12.044], [13.127, 0.128, 13.621], [4.813, 4.522, 6.606], [6.658, 5.199, 3.277], [0.715, 0.775, 6.567], [7.789, 9.229, 10.799], [11.984, 10.759, 4.954], [2.079, 3.269, 9.095], [5.018, 13.531, 13.536], [10.725, 7.615, 7.271], [12.561, 13.155, 5.265], [4.709, 1.652, 3.263], [2.427, 11.641, 11.569], [5.136, 7.111, 9.173], [6.793, 5.11, 11.605], [8.448, 6.847, 10.82], [6.252, 8.802, 5.642], [5.781, 3.328, 4.68], [1.164, 1.225, 10.136], [6.982, 1.664, 6.051], [12.914, 9.566, 8.85], [8.945, 3.169, 6.196], [0.338, 4.386, 7.648], [3.184, 6.305, 6.228], [1.152, 3.954, 12.882], [13.293, 0.839, 2.347], [10.861, 10.107, 12.097], [11.489, 3.138, 5.12], [2.907, 7.644, 8.316], [0.088, 7.946, 13.52], [11.557, 13.082, 9.315]], "Se": [[4.311, 7.624, 4.584], [6.129, 5.794, 0.16], [8.755, 6.449, 8.423], [2.654, 5.692, 1.764], [12.512, 2.463, 7.264], [4.953, 9.703, 0.555], [9.776, 10.018, 5.583], [9.306, 13.513, 12.537], [1.954, 9.359, 2.72], [8.873, 3.349, 8.608], [0.492, 12.545, 3.461], [7.364, 8.445, 3.333], [13.272, 7.569, 5.201], [7.539, 13.225, 5.018], [4.711, 11.301, 4.065], [7.71, 2.989, 12.195], [3.973, 0.035, 6.986], [2.076, 10.664, 6.079], [11.387, 2.874, 11.326], [10.243, 6.241, 12.357], [3.117, 0.324, 11.165], [8.614, 9.948, 12.894], [10.892, 8.376, 2.184], [12.391, 5.134, 2.1], [10.13, 6.411, 5.048], [5.028, 10.798, 8.564], [8.233, 3.488, 2.263], [11.22, 1.072, 3.761], [12.048, 5.568, 8.674], [2.617, 1.733, 4.474], [10.452, 11.967, 1.968], [2.947, 12.825, 1.341], [6.883, 12.976, 1.411], [8.759, 10.291, 8.904], [2.06, 8.355, 12.154], [10.052, 13.589, 7.46], [6.813, 0.194, 9.62]], "Si": [[5.539, 1.208, 7.975], [2.894, 10.056, 8.147], [11.817, 7.864, 12.036], [4.481, 3.254, 8.574], [5.906, 13.196, 3.438], [6.78, 3.61, 0.556], [2.435, 4.738, 10.985], [0.294, 9.978, 1.246], [2.571, 3.44, 1.088], [3.693, 10.748, 2.111], [0.567, 5.751, 0.783], [1.247, 2.582, 2.874], [13.463, 4.152, 3.865], [10.372, 0.896, 10.816], [11.992, 10.372, 2.564], [9.479, 8.407, 3.97], [8.831, 1.121, 9.068]]}}, "run_times": ["melt and quench on a learned NEP in LAMMPS, and an anneal on PET-MAD-S 1.6, 6 runs (100 atoms): 765 to 999 s each on 4 vCPUs (AMD EPYC, Intel Xeon).", "r²SCAN+rVV10 relaxation in VASP, 6 runs (100 atoms): 310 to 668 s each on 16 vCPUs (AMD EPYC, Intel Xeon).", "r²SCAN response to a field in VASP, 4 runs (100 atoms): 1,581 to 2,687 s each on 16 vCPUs (AMD EPYC, Intel Xeon).", "r²SCAN+rVV10 force constants in VASP, 4 runs (100 atoms): 354 to 676 s each on 16 vCPUs (AMD EPYC, Intel Xeon).", "r²SCAN+rVV10 elastic constants in VASP, 6 runs (100 atoms): 639 to 879 s each on 16 vCPUs (AMD EPYC, Intel Xeon).", "HSE06 levels in VASP, 4 runs (100 atoms): 99 to 181 s each on 16 vCPUs (AMD EPYC).", "r²SCAN optical spectrum in VASP, 4 runs (100 atoms): 384 to 448 s each on 16 vCPUs (AMD EPYC)."]}